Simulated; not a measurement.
{"fragment": "RuO3", "formula": "RuO3", "covered_by": "Si*, 16 in the cell, or 15.7 a nm²", "face": "Ru(0001)", "about": "Part of a network of reactions for the thermal atomic layer deposition of Ru on itself. The slab was cut from the crystal at rev-vdW-DF2's lattice (a = 2.711, c = 4.276 Å), and is 6.4 Å thick, with its lowest 50% of atoms held. In rev-vdW-DF2's tests of this slab with Cl, CO and an adatom, a finer k-mesh than the energies' moved an energy of adsorption by up to 0.01 eV (0.5%), a wider cell (where the site was the same) by 0.01 eV (0.6%), and more held layers by 0.07 eV (3.3%), where the percentages are of those energies' mean size.", "method": "Plane-wave PAW DFT in our DFT code. rev-vdW-DF2 made the structures and vibrations, from starts that learned potentials proposed, and r²SCAN+rVV10, optB88-vdW and RPBE are single points on those structures. optB88-vdW is close kin to rev-vdW-DF2, so their agreement shows little. RPBE has no dispersion, so it binds large fragments too weakly, to the slab and to each other. A star marks what is adsorbed. Energies are electronic, with no zero-point energy unless they say so. PET-MAD ran with D3 dispersion. The slab is Ru64, with its lowest 32 atoms held, in a cell of 1.02 nm² by 25 Å, with a dipole correction. Its k-mesh is 2×2 shifted for structures and 3×3 shifted for energies, which are extrapolated from a Gaussian smearing of 0.2 eV. Each energy had a search for lower electronic states. rev-vdW-DF2's also tested for a magnet, and the other methods have spin only where it found one. In a bond or a structure the slab's atoms are marked (s) and the layer's (l), and z is from the slab's highest atom under the layer alone. Atoms count as bonded within 1.22 times the sum of their covalent radii plus 0.1 Å, and hollows of different stacking aren't told apart. Wavenumbers are with the slab held still, so by the reduced mass the stretch of a bond to one of its atoms is too low, by up to about half where that atom is much the lighter. The layer is held still too, so the stretch of a heavy atom's bond to one of its light atoms can be several times too low. The layer serves as the surface. Its atoms stay near their places in the lowest arrangement found in which all touch the slab, and none of the slab's moves by over about 1.8 Å. Each energy is taken against that layer alone. Whatever the equation names is added to the whole layer. Whether such a layer would form, or last at a process's temperature, isn't tested here.", "the_layer_alone_in_rev-vdW-DF2": {"copies_by_their_bonds": {"Si to 3 Ru": 16}, "contacts_of_bonding_length_between_copies": {"Si–Si": 48}}, "known_errors": ["Against 9 binding energies of H, O and small molecules on Ru, Rh and Ir, derived from measurements, the mean absolute error was 0.33 eV (29% of the mean size) in rev-vdW-DF2, 0.49 (43%) in r²SCAN+rVV10, 0.33 (29%) in optB88-vdW and 0.29 (25%) in RPBE. In rev-vdW-DF2, all of them were too strong. RPBE's error is mostly that of NH₃ and two alkanes, which it binds too weakly or not at all. In rev-vdW-DF2, 7 differences between them of over 0.2 eV (0.61 on average) were 25% off, and 100% had the right sign. So rev-vdW-DF2 missed our pass mark (0.2 eV and 25%, with differences under 50% off and 85% right in sign). Trends between faces are barely tested. No measured case had a halogen, a precursor or a large ligand, or was on Mo or a compound.", "In all 26 whole reactions that were checked against tabulated enthalpies (of metal halides, carbonyls and RuO₄), all four methods put the way from the gaseous precursor to the film too far uphill, by a mean 1.6 to 1.9 eV a molecule (47% to 57% of the mean size). Their spread doesn't show this error, and how it's shared among the steps is unknown.", "That check is of clean faces. Among spectators only two values were checked, water's binding among O on Ru and CO's barrier to burning among O on Rh (with 0.44 of a layer, against the measured 0.5), and the mean absolute error was 0.18 eV (20% of the mean size) in rev-vdW-DF2, 0.33 (37%) in r²SCAN+rVV10, 0.18 (21%) in optB88-vdW and 0.27 (30%) in RPBE. These are too few for a pass.", "A lower arrangement may exist. A fragment that is no step's reactant has seldom had such a start.", "Of 161 random states and tops on covered faces, a search twice as long from another seed found one lower by over 0.1 eV for 29 (18%), by 1.12 eV at most, and only a higher one for 25. It found one for 1 of the 2 that had none.", "In 14 random cases with no spin in the narrower cells, VASP's r²SCAN+rVV10 gave the saddles' heights over their two ends within 0.008 eV of this program's on average (1.0% of their mean size), and 0.04 eV at worst."], "search": "The learned potential PET-MAD relaxed 112 starts, and then 64 changes to the lowest. Another learned potential relaxed the lowest again, with more starts. DFT relaxed 5 of the proposed structures.", "reaction": "RuO3(g) → RuO3*", "its_energy_eV": {"covered": {"rev-vdW-DF2": -5.96, "r²SCAN+rVV10": -7.34, "optB88-vdW": -6.22, "RPBE": -4.36, "range": "2.98 eV, 50% of their mean size (1.38 eV without RPBE)", "signs": "agree"}, "clean": {"rev-vdW-DF2": -4.93, "r²SCAN+rVV10": -5.59, "optB88-vdW": -4.88, "RPBE": -3.56}}, "rise_from_the_clean_face_eV": {"rev-vdW-DF2": -1.03, "r²SCAN+rVV10": -1.75, "optB88-vdW": -1.34, "RPBE": -0.8, "range": "0.95 eV, 77% of their mean size (0.72 eV without RPBE)", "signs": "agree"}, "in_rev-vdW-DF2": {"bonded": "Ru to 4 Si; O to 2 Si (×3)", "bonded_on_the_clean_face": "Ru to 3 Ru; O to 1 Ru (×3)", "bonds_to_the_slab_Å": {"Ru1–Si(l)": [2.14, 2.67, 2.88, 3.02], "O2–Si(l)": [1.73, 1.84], "O3–Si(l)": [1.77, 1.77], "O4–Si(l)": [1.78, 1.78]}, "own_bonds_Å": {"Ru1–O2": 2.16, "Ru1–O3": 2.08, "Ru1–O4": 2.21}, "bader_charge_e": -4.46, "bader_charges_e": {"Ru1": 0.02, "O2": -1.5, "O3": -1.48, "O4": -1.51}, "work_function_eV": {"the_layer_alone": 5.33, "with_it": 4.81}, "wavenumbers_cm-1": "91 127 234 304 365 387 422 449 462 488 550 589", "structure_Å": "Ru1 0.00 0.00 3.65; O2 1.30 1.71 3.41; O3 1.89 -0.77 3.27; O4 -0.27 -2.13 3.14; Si(l) -0.51 0.07 1.57; Si(l) 2.57 0.69 2.54; Si(l) 1.13 -1.84 2.08; Si(l) 0.69 2.39 1.95; Si(l) -1.55 -2.61 2.00"}, "doubts": ["Some of these results are doubtful; see the notes after them."], "notes_on_the_results": {"doubts": ["RuO3* moves an atom of the slab or the layer by 0.98 Å, so it doesn't simply lie on the face as that was cut.", "In rev-vdW-DF2 1 of 5 starts of RuO3* didn't stay as they were. The lowest of those moved an atom of the surface by 2.5 Å, 0.52 eV below the given state, which may be short-lived.", "The layer itself may not last. In rev-vdW-DF2 a structure of it in which a copy rose out of contact with the slab lay 0.62 eV lower, and was set aside."]}, "run_times": ["a search for a fragment's layers with the learned potential PET-MAD (86 atoms): 1,168 s on 16 vCPUs (AMD EPYC).", "anneals by molecular dynamics, and relaxations with a learned potential, and not DFT (80 atoms): 99 s on one shared H100.", "relaxations with a learned potential, and not DFT, 2 runs (80 to 84 atoms): 1 to 27 s each on one shared H100.", "rev-vdW-DF2 relaxation of a slab in our DFT code, 10 runs (80 to 84 atoms): 40 to 794 s each on 16 vCPUs (AMD EPYC, Intel Xeon).", "rev-vdW-DF2 single point on a slab in our DFT code, with a search for lower electronic states, 4 runs (80 to 84 atoms): 21 to 1,239 s each on 16 vCPUs (AMD EPYC, Intel Xeon).", "a search for a fragment's poses with the learned potential PET-MAD (84 atoms): 544 s on 16 vCPUs (AMD EPYC).", "r²SCAN+rVV10 single point on a slab in our DFT code, with a search for lower electronic states, 2 runs (80 to 84 atoms): 127 to 179 s each on 16 vCPUs (AMD EPYC).", "optB88-vdW single point on a slab in our DFT code, with a search for lower electronic states, 2 runs (80 to 84 atoms): 83 to 128 s each on 16 vCPUs (Intel Xeon).", "RPBE single point on a slab in our DFT code, with a search for lower electronic states, 2 runs (80 to 84 atoms): 73 to 113 s each on 16 vCPUs (Intel Xeon).", "rev-vdW-DF2 force constants of an adsorbate by finite differences in our DFT code (84 atoms): 876 s on 16 vCPUs (Intel Xeon)."]}